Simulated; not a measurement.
{"formula": "MnCoGe", "space_group": "Pnma", "property": "surface energy and work function", "of": {"face": "(0 0 1)", "termination": "Mn, with Ge at 0.52 Å beneath it as cut"}, "method": {"name": "r²SCAN on a slab", "program": "dft", "known_error": "In our r²SCAN tests on four faces of Fe and Ni, work functions were 0.25 to 1.0 eV too low, and Fe's mean surface energy matched measurement; other magnets' are untested."}, "notes": ["The slab was started in the crystal's magnetic order, and no other was tried at the face.", "The surface stress is rough: in our test on one face of a metal, it went from 0.8 to 1.9 N/m with the mesh and the thickness.", "The moments are sizes, for each element's outermost atoms, however deep those lie. Each is within a sphere whose radius is about 0.4 of its atom's shortest bond, so a change in that bond at the face changes the value by that alone.", "The cut breaks 26.6 Mn–Co (2.65 to 2.77 Å), 17.7 Mn–Ge (2.64 Å), 8.9 Co–Ge (2.32 Å) and 8.9 Mn–Mn (3.05 Å) bonds per nm², for the two new faces together.", "The slab is bare and stoichiometric. A learned potential (PET-OMat) chose its cut and starting positions, from which r²SCAN relaxed it. A reconstruction may have been missed, and no other thickness was tried.", "The remaining notes are on the crystal's structure and ground state.", "A real form can lie above another if it is made at high pressure or temperature. DFT can also misrank two forms, as r²SCAN puts rutile above anatase, and hcp Co above bcc.", "r²SCAN puts the magnetic metals Cr, Fe and Co too low in energy beside many of their compounds, so one that has been made can seem unstable, most of all where that element is among its competing phases.", "r²SCAN can give a metal moments that are too large, or that the real one lacks, and can choose the wrong order.", "r²SCAN's large moments on Mn made several metals' volumes over 5% too large in our tests."], "values": {"surface_energy_J_per_m2": 1.85, "work_function_eV": 4.17, "tensile_surface_stress_averaged_over_directions_N_per_m": 0.5, "outer_atoms_move_out_from_slab_middle_A": {"Mn": -0.25}, "moment_within_spheres_of_topmost_atoms_μB": {"Mn": 3.89, "Co": 1.49}, "their_moment_within_spheres_in_the_crystal_μB": {"Mn": 3.53, "Co": 0.73}}, "structure": {"cell": {"a": 5.903, "b": 3.828, "c": 6.89}, "sites": [["Mn", "4c", 0.0147, 0.25, 0.194], ["Co", "4c", 0.161, 0.25, 0.558], ["Ge", "4c", 0.2707, 0.25, 0.882]], "relaxed_in": "r²SCAN", "starting_structure": "a calculated one from the Materials Project", "slab": {"atoms": 24, "thickness_A": 13.8, "surface_cell": {"a": 3.83, "b": 5.9, "gamma": 90.0}}}, "ground_state": {"method": "r²SCAN", "program": "dft", "energy_above_hull_meV_per_atom": 21, "magnetic_order": "ferromagnetic"}, "notes_on_the_results": {"notes": ["The remaining notes are on the crystal's structure and ground state.", "The crystal lies 21 meV per atom above another structure of this formula, one built by analogy with a form of MnRhGe, in space group Ima2."]}, "run_times": {"this_property": ["The learned potential PET-OMat, first guess at the structure, which DFT may not use (12 atoms): 15 s on 4 vCPUs (Intel Xeon).", "The learned potential PET-OMat, screening and relaxations of candidate slabs, 3 runs (at most 96 atoms): from 40 s (1 face) to 5.1 min (13 faces) on 16 vCPUs, summing to 6.7 min.", "r²SCAN relaxation in a fixed cell (36 atoms, 40 k-points, spin-polarised, cell with vacuum, 6 steps): 6 s on one H100 GPU.", "r²SCAN relaxation in a fixed cell, 2 runs (24 atoms, spin-polarised, cell with vacuum): 1.7 min (60 k-points, 7 steps) and 3.0 min (70 k-points, 8 steps) on 16 vCPUs (AMD EPYC).", "r²SCAN single point, 6 runs (spin-polarised): from 39 s (12 atoms, 1,350 k-points) to 2.3 min (24 atoms, 150 k-points, cell with vacuum) on 16 vCPUs, summing to 7.1 min.", "Together these used 5.0 vCPU-hours and 6 s of an H100.", "These runs were for 3 cuts of its faces together."]}}